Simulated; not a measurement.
{"formula": "RbKSb2S4", "space_group": "C2", "property": "effective masses", "method": {"name": "r²SCAN+rVV10 without spin–orbit coupling or phonons, as the bare bands' conductivity masses, averaged over each edge's carriers at 300 K", "program": "The DFT code and BoltzTraP2 26.3.1", "known_error": "In our tests against HSE06 with spin–orbit coupling, r²SCAN's mean masses were 8% off for the electrons of 12 semiconductors and 13% off for the holes of nine, which were mostly too light."}, "notes": ["A carrier's mass is the harmonic mean over directions.", "The distance to the next band is the least at one k-point, among the states within 0.1 eV of the edge.", "Spin–orbit coupling on its heavy atoms can change the masses markedly.", "Coordinates of k are in the reciprocal axes of the conventional cell.", "The remaining notes are on the crystal's structure and ground state.", "The gap in r²SCAN+rVV10 is typically 20 to 30% too narrow, by our tests."], "values": {"electron_mass_mₑ": 0.66, "electron_masses_by_direction_mₑ": {"at 5° from a": 0.45, "along b": 0.47, "at 5° from the normal to the ab plane": 4.1}, "electron_density_of_states_mass_mₑ": 1.3, "effective_density_of_conduction_states_at_300_K_per_cm3": 3.9e+19, "conduction_bottom_at": "near k = (1.04, 0, −0.28)", "distance_to_the_next_conduction_band_eV": 0.03, "hole_mass_mₑ": 1.1, "hole_masses_by_direction_mₑ": {"at 2° from [10−1]": 0.73, "along b": 1.1, "at 20° from [101]": 2.6}, "hole_density_of_states_mass_mₑ": 1.2, "effective_density_of_valence_states_at_300_K_per_cm3": 3.1e+19, "valence_top_at": "zone-boundary point k = (0, 1, 0)", "distance_to_the_next_valence_band_eV": 0.48}, "structure": {"cell": {"a": 8.987, "b": 9.176, "c": 6.865, "beta": 121.41}, "sites": [["Rb", "2a", 0, 0, 0], ["K", "2b", 0, 0.7151, 0.5], ["Sb", "2a", 0, 0.4516, 0], ["Sb", "2b", 0, 0.2652, 0.5], ["S", "4c", 0.1989, 0.4299, 0.4675], ["S", "4c", 0.2003, 0.2869, 0.9709]], "relaxed_in": "r²SCAN+rVV10", "starting_structure": "a calculated one from the Open Quantum Materials Database"}, "ground_state": {"method": "r²SCAN+rVV10", "program": "dft", "energy_above_hull_meV_per_atom": 12, "magnetic_order": "none"}, "run_times": {"this_property": ["r²SCAN+rVV10 single point with band energies, 5 runs (8 atoms, 36 k-points): from 7 s (bands at 76 k-points) to 19 s (bands at 320 k-points) on 16 vCPUs, summing to 65 s.", "r²SCAN+rVV10 single point with band energies, 2 runs (8 atoms, 36 k-points): 8 s (bands at 1 k-point) and 11 s (bands at 16 k-points) on 4 vCPUs (AMD EPYC).", "BoltzTraP2, band interpolation and Boltzmann transport (8 atoms, 3 bands, 599 irreducible k-points): 23 s on 4 vCPUs (Intel Xeon).", "Together these used 20 vCPU-minutes."]}}